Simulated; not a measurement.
{"formula": "Nb2Ir2InSb", "space_group": "I-42d", "property": "elastic stiffness", "method": {"name": "r²SCAN, from the stresses under strains of about 1% with the atoms relaxed, at 0 K", "program": "dft", "known_error": "In our tests of r²SCAN on semiconductors and insulators without moments, the bulk modulus was typically 6% from the measured one (167 crystals), and the shear modulus 4%, mostly too high (57)."}, "notes": ["The constants are the independent ones, in Voigt's notation, with x along a and y in the plane of a and b.", "The first three moduli are a polycrystal's, as Hill's means of Reuss's and Voigt's bounds, and they give the sound speeds and the Debye temperature. The hydrostatic bulk modulus is a single crystal's, in the limit of zero pressure. The minimum conductivity is Cahill's estimate of what vibrations alone would carry in the same solid fully disordered, at high temperature, and isn't the crystal's.", "An elastically stable crystal can still have unstable vibrations.", "The values leave out spin–orbit coupling.", "The remaining notes are on the crystal's structure and ground state.", "In an intermetallic compound, boride, carbide or silicide of a transition metal, the gap in r²SCAN can be too wide as well as too narrow."], "values": {"bulk_modulus_GPa": 184, "shear_modulus_GPa": 74.6, "young_modulus_GPa": 197, "poisson_ratio": 0.32, "elastically_stable": true, "elastic_constants_GPa": {"C11": 278, "C12": 137, "C13": 138, "C33": 276, "C44": 77.7, "C66": 78.5}, "density_g_per_cm3": 11.2, "hydrostatic_bulk_modulus_GPa": 184, "bulk_modulus_bounds_GPa": [184, 184], "shear_modulus_bounds_GPa": [74.5, 74.7], "universal_anisotropy_index": 0.02, "bulk_over_shear_modulus": 2.47, "young_moduli_along_x_y_z_GPa": [187, 187, 185], "linear_compressibilities_along_x_y_z_per_TPa": [1.81, 1.81, 1.81], "longitudinal_sound_speed_km_per_s": 5.02, "transverse_sound_speed_km_per_s": 2.58, "mean_sound_speed_km_per_s": 2.89, "debye_temperature_K": 317, "minimum_lattice_thermal_conductivity_W_per_m_K": 0.77}, "structure": {"cell": {"a": 6.198, "c": 12.418}, "sites": [["Nb", "8c", 0, 0, 0.2465], ["Ir", "8d", 0.2589, 0.25, 0.125], ["In", "4a", 0, 0, 0], ["Sb", "4b", 0, 0, 0.5]], "relaxed_in": "r²SCAN", "starting_structure": "a calculated one from the Open Quantum Materials Database"}, "ground_state": {"method": "r²SCAN", "program": "dft", "energy_above_hull_meV_per_atom": 0, "magnetic_order": "none"}, "run_times": {"this_property": ["r²SCAN relaxation in a fixed cell for the elastic constants, 4 runs (12 atoms, 245 k-points): from 31 s (4 steps) to 57 s (5 steps) on 16 vCPUs (AMD EPYC), summing to 2.9 min."]}}